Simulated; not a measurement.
{"series": "Ge in place of the Ga on the dangling bonds in a stack of Si₃N₄ on the polar faces of GaN", "what_changes": "the site", "about": "These values are gathered from the members' own records, and the series may have further members that aren't given here. A pair of members is compared in the methods that have both. The methods disagree on it if two put it in opposite orders, each by more than any stated margin, and it's otherwise too close to tell if one is within that margin. Signs are counted likewise. A percentage is null where the mean size is within the margin. Agreement between methods doesn't show that they're right.", "quantities": [{"quantity": "the energy that passivation takes up, in eV, with atoms exchanged with their elements and the Fermi level at mid-gap in GaN", "methods_and_checks": ["Plane-wave PAW DFT, with waves that fade out about a cutoff of 510 eV and end at 561, the one k-point (¼, ¼, ¼) and 0.01 eV of Gaussian smearing. The meta-GGA r²SCAN and the screened hybrid HSE06 each relaxed all the atoms, at a fixed lattice. The learned potential PET-MAD proposed the forms. Each defect is in its lowest held charge, and a group such as OH is whole unless a note says otherwise. A layer's band edges are calculated apart, in the same functional on a k-mesh, and lined up by the potential at its inner atoms. They are the bulk material's, and lack a thin layer's confinement, though a monolayer's are those of the lone sheet. A crystal's have r²SCAN's shift from spin–orbit coupling, which nothing else has, and a glass's lie in the tails of its bands. Against 10 measured activation energies of H₂'s reaction with dangling bonds and of the H's loss, with zero-point terms, HSE06 was 0.35 eV off on average (16% of their size). That missed our marks, but beat predicting no change between like cases. The others' mean misses were: HISS 0.36 eV (17%), r²SCAN 0.39 eV (18%). At the Si and Ge of a channel, its barriers counted from H₂ in the gas were on average 0.33 eV too low (21%), and its energies to free an H atom 0.48 eV too high (18%). Some of the measured barriers count from H₂ dissolved in the oxide, which could move that first error by 0.1 eV (6%) either way. Those are all in Si, SiGe, SiC or SiO₂, and no other material's, passivant's or step's energy was checked. r²SCAN's anharmonic X–H stretches were on average 2.6% from 12 measured ones, some of them on free surfaces. That failed our check, as it did no better between like cases than predicting no change. Against 10 measured levels of dangling bonds at Si and SiC under SiO₂, HSE06 was 0.58 eV off on average (28% of the gap). That failed our check, as it did no better between like cases than predicting no change. On Si its +1/0 levels were on average 0.31 eV too low (28%), and its 0/−1 levels 0.13 eV too high (12%). On SiC those of a C adatom over a second-layer C, which may not be the measured centre, were 2.01 eV too high (62%). On the hollow site, which was tried afterwards, its +1/0 level was 0.43 eV too low (13%), and its 0/−1 level 0.92 eV too high (28%). Against 46 measured levels of main-group defects in bulk crystals, placed in the middle of such stacks' channels, HSE06 gave a value for 43, and was 0.13 eV off on average (7% of the gap). That missed our marks, but beat predicting no change between like cases. Against 24 measured levels of transition metals placed likewise, HSE06 was 0.18 eV off on average (13% of the gap). That passed our check. Against 9 measured levels in insulators, which are less surely assigned, HSE06 gave a value for 7, and was 0.54 eV off on average (8% of the insulator's calculated gap), mostly too low. That missed our marks, but beat predicting no change between like cases. Against 36 measured valence offsets at insulators, HSE06 was 0.73 eV off on average (36% of their size), mostly too low. That missed our marks, but beat predicting no change between like cases. HSE06's isotropic hyperfine couplings were a median of 22% from 9 measured ones. That missed our marks, but beat predicting no change between like cases. For Si₃N₄ on the polar faces of GaN, the HSE06 barrier for holes from amorphous Si₃N₄ into GaN, at its (0001) face, is 0.10 eV (23%) over the median of 4 laboratories' measurements, which span 1.6 eV. For Si₃N₄ on the polar faces of GaN, the HSE06 barrier for holes from GaN into amorphous Si₃N₄, at its (000-1) face, is 0.51 eV (11% of the latter layer's calculated gap) under the median of 2 laboratories' measurements. At the nitride's K centre (a dangling bond on Si with three N behind it), HSE06 had the neutral's spin on that Si, as measured, at 6 of 6 sites, and the measured negative U at 2 of 6 sites (with no value at 1). The mean of its two levels was 1.22 eV too low (27% of the gap). This is no independent check. "], "members": [{"member": "a dangling bond on Ga, backed by three N, at H159, 0.6 Å into the GaN from interface 1, the Ga face, (0001), of GaN under Si₃N₄", "note": "At mid-gap HSE06 has the charge +1 when bare, and 0 with the passivant.", "HSE06": 0.98, "HISS": 1.13, "r²SCAN": 0.76}, {"member": "a dangling bond on Ga, backed by three N, at H160, 0.6 Å into the GaN from interface 1, the Ga face, (0001), of GaN under Si₃N₄", "note": "At mid-gap HSE06 has the charge +1 when bare, and 0 with the passivant. Bare: In HSE06's charge −1 every held start rebonded, so that the defect left the site at which it was made, or spread into the glass. A level to a charge that stayed includes that rearrangement, which needn't be undone when the carrier returns.", "HSE06": 1.03, "HISS": 1.22, "r²SCAN": 0.8}], "agreement": {"margin": 0.05, "all methods": {"on_each_member's_sign": {"agree": 2, "disagree": 0}, "on_each_pair's_order": {"agree": 0, "disagree": 0, "too_close_to_tell": 1}}, "HISS against HSE06": {"on_each_member's_sign": {"agree": 2, "disagree": 0}, "on_each_pair's_order": {"agree": 0, "disagree": 0, "too_close_to_tell": 1}, "mean_difference": 0.17, "mean_absolute_difference_as_percent_of_the_mean_size": 16.9, "mean_absolute_difference_in_changes_between_members_as_percent_of_their_mean_size": 80.0}, "r²SCAN against HSE06": {"on_each_member's_sign": {"agree": 2, "disagree": 0}, "on_each_pair's_order": {"agree": 0, "disagree": 0, "too_close_to_tell": 1}, "mean_difference": -0.225, "mean_absolute_difference_as_percent_of_the_mean_size": 22.4, "mean_absolute_difference_in_changes_between_members_as_percent_of_their_mean_size": 20.0}}}, {"quantity": "the level +2/+1 with the passivant, in eV over the valence edge of GaN", "methods_and_checks": ["Plane-wave PAW DFT, with waves that fade out about a cutoff of 510 eV and end at 561, the one k-point (¼, ¼, ¼) and 0.01 eV of Gaussian smearing. The meta-GGA r²SCAN and the screened hybrid HSE06 each relaxed all the atoms, at a fixed lattice. The learned potential PET-MAD proposed the forms. Each defect is in its lowest held charge, and a group such as OH is whole unless a note says otherwise. A layer's band edges are calculated apart, in the same functional on a k-mesh, and lined up by the potential at its inner atoms. They are the bulk material's, and lack a thin layer's confinement, though a monolayer's are those of the lone sheet. A crystal's have r²SCAN's shift from spin–orbit coupling, which nothing else has, and a glass's lie in the tails of its bands. Against 10 measured activation energies of H₂'s reaction with dangling bonds and of the H's loss, with zero-point terms, HSE06 was 0.35 eV off on average (16% of their size). That missed our marks, but beat predicting no change between like cases. The others' mean misses were: HISS 0.36 eV (17%), r²SCAN 0.39 eV (18%). At the Si and Ge of a channel, its barriers counted from H₂ in the gas were on average 0.33 eV too low (21%), and its energies to free an H atom 0.48 eV too high (18%). Some of the measured barriers count from H₂ dissolved in the oxide, which could move that first error by 0.1 eV (6%) either way. Those are all in Si, SiGe, SiC or SiO₂, and no other material's, passivant's or step's energy was checked. r²SCAN's anharmonic X–H stretches were on average 2.6% from 12 measured ones, some of them on free surfaces. That failed our check, as it did no better between like cases than predicting no change. Against 10 measured levels of dangling bonds at Si and SiC under SiO₂, HSE06 was 0.58 eV off on average (28% of the gap). That failed our check, as it did no better between like cases than predicting no change. On Si its +1/0 levels were on average 0.31 eV too low (28%), and its 0/−1 levels 0.13 eV too high (12%). On SiC those of a C adatom over a second-layer C, which may not be the measured centre, were 2.01 eV too high (62%). On the hollow site, which was tried afterwards, its +1/0 level was 0.43 eV too low (13%), and its 0/−1 level 0.92 eV too high (28%). Against 46 measured levels of main-group defects in bulk crystals, placed in the middle of such stacks' channels, HSE06 gave a value for 43, and was 0.13 eV off on average (7% of the gap). That missed our marks, but beat predicting no change between like cases. Against 24 measured levels of transition metals placed likewise, HSE06 was 0.18 eV off on average (13% of the gap). That passed our check. Against 9 measured levels in insulators, which are less surely assigned, HSE06 gave a value for 7, and was 0.54 eV off on average (8% of the insulator's calculated gap), mostly too low. That missed our marks, but beat predicting no change between like cases. Against 36 measured valence offsets at insulators, HSE06 was 0.73 eV off on average (36% of their size), mostly too low. That missed our marks, but beat predicting no change between like cases. HSE06's isotropic hyperfine couplings were a median of 22% from 9 measured ones. That missed our marks, but beat predicting no change between like cases. For Si₃N₄ on the polar faces of GaN, the HSE06 barrier for holes from amorphous Si₃N₄ into GaN, at its (0001) face, is 0.10 eV (23%) over the median of 4 laboratories' measurements, which span 1.6 eV. For Si₃N₄ on the polar faces of GaN, the HSE06 barrier for holes from GaN into amorphous Si₃N₄, at its (000-1) face, is 0.51 eV (11% of the latter layer's calculated gap) under the median of 2 laboratories' measurements. At the nitride's K centre (a dangling bond on Si with three N behind it), HSE06 had the neutral's spin on that Si, as measured, at 6 of 6 sites, and the measured negative U at 2 of 6 sites (with no value at 1). The mean of its two levels was 1.22 eV too low (27% of the gap). This is no independent check. "], "members": [{"member": "a dangling bond on Ga, backed by three N, at H159, 0.6 Å into the GaN from interface 1, the Ga face, (0001), of GaN under Si₃N₄", "HSE06": 1.01, "HISS": 1.38, "TASK": 0.5, "r²SCAN": 0.35}, {"member": "a dangling bond on Ga, backed by three N, at H160, 0.6 Å into the GaN from interface 1, the Ga face, (0001), of GaN under Si₃N₄", "note": "Bare: In HSE06's charge −1 every held start rebonded, so that the defect left the site at which it was made, or spread into the glass. A level to a charge that stayed includes that rearrangement, which needn't be undone when the carrier returns.", "HSE06": 1.11, "HISS": 1.49, "TASK": 0.57, "r²SCAN": 0.45}], "agreement": {"margin": 0.05, "HISS against HSE06": {"on_each_member's_sign": {"agree": 2, "disagree": 0}, "on_each_pair's_order": {"agree": 1, "disagree": 0}, "mean_difference": 0.375, "mean_absolute_difference_as_percent_of_the_mean_size": 35.4, "mean_absolute_difference_in_changes_between_members_as_percent_of_their_mean_size": 10.0}, "TASK against HSE06": {"on_each_member's_sign": {"agree": 2, "disagree": 0}, "on_each_pair's_order": {"agree": 1, "disagree": 0}, "mean_difference": -0.525, "mean_absolute_difference_as_percent_of_the_mean_size": 49.5, "mean_absolute_difference_in_changes_between_members_as_percent_of_their_mean_size": 30.0}, "r²SCAN against HSE06": {"on_each_member's_sign": {"agree": 2, "disagree": 0}, "on_each_pair's_order": {"agree": 1, "disagree": 0}, "mean_difference": -0.66, "mean_absolute_difference_as_percent_of_the_mean_size": 62.3, "mean_absolute_difference_in_changes_between_members_as_percent_of_their_mean_size": 0.0}}}, {"quantity": "the level +1/0 with the passivant, in eV over the valence edge of GaN", "methods_and_checks": ["Plane-wave PAW DFT, with waves that fade out about a cutoff of 510 eV and end at 561, the one k-point (¼, ¼, ¼) and 0.01 eV of Gaussian smearing. The meta-GGA r²SCAN and the screened hybrid HSE06 each relaxed all the atoms, at a fixed lattice. The learned potential PET-MAD proposed the forms. Each defect is in its lowest held charge, and a group such as OH is whole unless a note says otherwise. A layer's band edges are calculated apart, in the same functional on a k-mesh, and lined up by the potential at its inner atoms. They are the bulk material's, and lack a thin layer's confinement, though a monolayer's are those of the lone sheet. A crystal's have r²SCAN's shift from spin–orbit coupling, which nothing else has, and a glass's lie in the tails of its bands. Against 10 measured activation energies of H₂'s reaction with dangling bonds and of the H's loss, with zero-point terms, HSE06 was 0.35 eV off on average (16% of their size). That missed our marks, but beat predicting no change between like cases. The others' mean misses were: HISS 0.36 eV (17%), r²SCAN 0.39 eV (18%). At the Si and Ge of a channel, its barriers counted from H₂ in the gas were on average 0.33 eV too low (21%), and its energies to free an H atom 0.48 eV too high (18%). Some of the measured barriers count from H₂ dissolved in the oxide, which could move that first error by 0.1 eV (6%) either way. Those are all in Si, SiGe, SiC or SiO₂, and no other material's, passivant's or step's energy was checked. r²SCAN's anharmonic X–H stretches were on average 2.6% from 12 measured ones, some of them on free surfaces. That failed our check, as it did no better between like cases than predicting no change. Against 10 measured levels of dangling bonds at Si and SiC under SiO₂, HSE06 was 0.58 eV off on average (28% of the gap). That failed our check, as it did no better between like cases than predicting no change. On Si its +1/0 levels were on average 0.31 eV too low (28%), and its 0/−1 levels 0.13 eV too high (12%). On SiC those of a C adatom over a second-layer C, which may not be the measured centre, were 2.01 eV too high (62%). On the hollow site, which was tried afterwards, its +1/0 level was 0.43 eV too low (13%), and its 0/−1 level 0.92 eV too high (28%). Against 46 measured levels of main-group defects in bulk crystals, placed in the middle of such stacks' channels, HSE06 gave a value for 43, and was 0.13 eV off on average (7% of the gap). That missed our marks, but beat predicting no change between like cases. Against 24 measured levels of transition metals placed likewise, HSE06 was 0.18 eV off on average (13% of the gap). That passed our check. Against 9 measured levels in insulators, which are less surely assigned, HSE06 gave a value for 7, and was 0.54 eV off on average (8% of the insulator's calculated gap), mostly too low. That missed our marks, but beat predicting no change between like cases. Against 36 measured valence offsets at insulators, HSE06 was 0.73 eV off on average (36% of their size), mostly too low. That missed our marks, but beat predicting no change between like cases. HSE06's isotropic hyperfine couplings were a median of 22% from 9 measured ones. That missed our marks, but beat predicting no change between like cases. For Si₃N₄ on the polar faces of GaN, the HSE06 barrier for holes from amorphous Si₃N₄ into GaN, at its (0001) face, is 0.10 eV (23%) over the median of 4 laboratories' measurements, which span 1.6 eV. For Si₃N₄ on the polar faces of GaN, the HSE06 barrier for holes from GaN into amorphous Si₃N₄, at its (000-1) face, is 0.51 eV (11% of the latter layer's calculated gap) under the median of 2 laboratories' measurements. At the nitride's K centre (a dangling bond on Si with three N behind it), HSE06 had the neutral's spin on that Si, as measured, at 6 of 6 sites, and the measured negative U at 2 of 6 sites (with no value at 1). The mean of its two levels was 1.22 eV too low (27% of the gap). This is no independent check. "], "members": [{"member": "a dangling bond on Ga, backed by three N, at H159, 0.6 Å into the GaN from interface 1, the Ga face, (0001), of GaN under Si₃N₄", "HSE06": 1.42, "HISS": 1.87, "TASK": 0.98, "r²SCAN": 0.86}, {"member": "a dangling bond on Ga, backed by three N, at H160, 0.6 Å into the GaN from interface 1, the Ga face, (0001), of GaN under Si₃N₄", "note": "Bare: In HSE06's charge −1 every held start rebonded, so that the defect left the site at which it was made, or spread into the glass. A level to a charge that stayed includes that rearrangement, which needn't be undone when the carrier returns.", "HSE06": 1.5, "HISS": 1.97, "TASK": 1.03, "r²SCAN": 0.93}], "agreement": {"margin": 0.05, "HISS against HSE06": {"on_each_member's_sign": {"agree": 2, "disagree": 0}, "on_each_pair's_order": {"agree": 1, "disagree": 0}, "mean_difference": 0.46, "mean_absolute_difference_as_percent_of_the_mean_size": 31.5, "mean_absolute_difference_in_changes_between_members_as_percent_of_their_mean_size": 25.0}, "TASK against HSE06": {"on_each_member's_sign": {"agree": 2, "disagree": 0}, "on_each_pair's_order": {"agree": 0, "disagree": 0, "too_close_to_tell": 1}, "mean_difference": -0.455, "mean_absolute_difference_as_percent_of_the_mean_size": 31.2, "mean_absolute_difference_in_changes_between_members_as_percent_of_their_mean_size": 37.5}, "r²SCAN against HSE06": {"on_each_member's_sign": {"agree": 2, "disagree": 0}, "on_each_pair's_order": {"agree": 1, "disagree": 0}, "mean_difference": -0.565, "mean_absolute_difference_as_percent_of_the_mean_size": 38.7, "mean_absolute_difference_in_changes_between_members_as_percent_of_their_mean_size": 12.5}}}]}